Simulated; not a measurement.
{"formula": "SrLaAu", "space_group": "Cmcm", "property": "plasma frequency and Fermi velocity", "method": {"name": "r²SCAN", "program": "The DFT code and BoltzTraP2 26.3.1", "known_error": "In our tests on 28 metals, its plasma frequencies missed the measured ones by 13% in the median and were mostly too high, most of all in the magnets Fe and FeSn, at 1.7 and 2.6 times the measured."}, "notes": ["BoltzTraP2 interpolated the bands from 1269 irreducible k-points. The sums over the Fermi surface are at 300 K, without spin–orbit coupling. The plasma frequency is Drude's, unscreened. All electrons are taken to have one mean free path λ, which isn't calculated. Correlations that make electrons heavier are left out."], "values": {"plasma_frequency_eV": 3.04, "rms_fermi_velocity_1e5_m_per_s": 3.39, "resistivity_times_mean_free_path_1e-16_ohm_m2": 20.0, "lowest_plasma_frequency_eV": 2.46, "highest_plasma_frequency_eV": 3.82, "resistivity_times_mean_free_path_along_best_axis_1e-16_ohm_m2": 13.7, "resistivity_times_mean_free_path_along_worst_axis_1e-16_ohm_m2": 27.5}, "structure": {"cell": {"a": 3.811, "b": 17.849, "c": 5.633}, "sites": [["Sr", "4c", 0, 0.0696, 0.25], ["La", "4c", 0, 0.7799, 0.25], ["Au", "4c", 0, 0.4151, 0.25]], "relaxed_in": "r²SCAN", "starting_structure": "a calculated one from the Alexandria database"}, "ground_state": {"method": "r²SCAN", "program": "dft", "energy_above_hull_meV_per_atom": 96, "magnetic_order": "none"}, "notes_on_the_results": {"notes": ["The plasma frequency is 3.82 eV along a, 2.66 along c and 2.46 along b, with a root mean square of 3.04. On their own k-mesh, these sums have 0.98 states per eV and atom at the Fermi level.", "The resistivity times λ is 13.7 × 10⁻¹⁶ Ω m² along a, 24.5 along c and 27.5 along b, with a harmonic mean of 20.0."]}, "run_times": {"this_property": ["r²SCAN single point with band energies (6 atoms, 240 k-points, bands at 80 k-points): 23 s on 4 vCPUs (Intel Xeon).", "r²SCAN single point with band energies, 6 runs (6 atoms, 240 k-points): from 8 s (bands at 212 k-points) to 23 s (bands at 1,269 k-points) on 16 vCPUs (AMD EPYC), summing to 80 s.", "BoltzTraP2, band interpolation and Boltzmann transport, 4 runs (6 atoms): from 3 s (5 bands, 80 irreducible k-points) to 11 s (6 bands, 1,269 irreducible k-points) on 4 vCPUs (AMD EPYC), summing to 23 s.", "Together these used 24 vCPU-minutes."]}}